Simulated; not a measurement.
{"step": "Al(CH3CH(CH2)CH3)* → Al* + CH3CH(CH2)CH3*", "abbreviations": {"CH3CH(CH2)CH3": "isobutyl, C4H9"}, "face": "D0₂₃-ZrAl₃(110)", "about": "Part of a network of reactions for the thermal atomic layer deposition of ZrAl3 on itself. The slab was cut from the crystal at rev-vdW-DF2's lattice (a = 4.007, c = 17.296 Å), and is 8.6 Å thick, with its lowest 57% of atoms held and Al outermost. In rev-vdW-DF2 it had the lowest surface energy of 26 endings of 5 low-index faces that aren't polar, each in its smallest cell, at chemical potentials midway between those of the film's equilibria with its two neighbouring solids. In rev-vdW-DF2's tests of this slab with Cl, CO and an adatom, a finer k-mesh than the energies' moved an energy of adsorption by up to 0.03 eV (1.9%), a wider cell (where the site was the same) by 0.01 eV (0.7%), and more held layers by 0.05 eV (3.6%), where the percentages are of those energies' mean size. The film is taken to be this form of the crystal, though it may grow in another, or be amorphous.", "method": "Plane-wave PAW DFT in our DFT code. rev-vdW-DF2 made the structures and vibrations, from starts that learned potentials proposed, and r²SCAN+rVV10, optB88-vdW and RPBE are single points on those structures. optB88-vdW is close kin to rev-vdW-DF2, so their agreement shows little, and RPBE has no dispersion, so it binds large fragments too weakly. A star marks what is adsorbed. Each fragment is alone in its cell on a clean face, where a film that grows is crowded and rough. Energies are electronic, with no zero-point energy unless they say so. The slab is Al66Zr18, with its lowest 48 atoms held, in a cell of 1.47 nm² by 27.5 Å, with a dipole correction. Its k-mesh is 2×2 shifted for structures and 3×3 shifted for energies, which are extrapolated from a Gaussian smearing of 0.2 eV. Each energy had a search for lower electronic states. rev-vdW-DF2's also tested for a magnet, and the other methods have spin only where it found one. Wavenumbers are with the slab held still, so by the reduced mass the stretch of a bond to one of its atoms is too low, by up to about half where that atom is much the lighter. Reactants and products are each at their lowest found, and apart, from runs that aren't among those timed here. Atoms count as bonded within 1.22 times the sum of their covalent radii plus 0.1 Å, and hollows of different stacking aren't told apart.", "search": "The learned potential PET-MAD began 18 scans and 40 guesses with the bonds half made, and refined the lowest, which it also tried at 24 other places. Another learned potential climbed from 32 copies of the lowest tops. DFT tried 4 of the lowest paths, and a lower one may exist. Moves between sites and conformers are taken to be faster than the step. One calculator jumped between all these structures, which is the likely cause of any warning on its trajectory's energy.", "known_errors": ["Against 15 barriers of small molecules on Ru, Rh, Ir and NiAl, derived from measurements (three are those of functionals that match molecular beams, one of them RPBE), the mean absolute error was 0.41 eV (46% of the mean size) in rev-vdW-DF2, 0.50 (55%) in r²SCAN+rVV10, 0.35 (39%) in optB88-vdW and 0.16 (18%) in RPBE. On average rev-vdW-DF2 put the 7 from the gas 0.56 eV (77%) too low, the 5 splittings on the surface 0.29 eV (31%) too low and the 3 recombinations 0.28 eV (22%) too high. In rev-vdW-DF2, 29 differences between them of over 0.2 eV (0.87 on average) were 58% off, and 86% had the right sign. So rev-vdW-DF2 missed our pass mark (0.2 eV and 25%, with differences under 50% off and 85% right in sign). RPBE met it. Trends between faces are barely tested. No measured case had a halogen, a precursor or a large ligand, or was on Mo or a silicide.", "In all 26 whole reactions that were checked against tabulated enthalpies (of metal halides, carbonyls and RuO₄), all four methods put the way from the gaseous precursor to the film too far uphill, by a mean 1.6 to 1.9 eV a molecule (47% to 57% of the mean size). Their spread doesn't show this error, and how it's shared among the steps is unknown.", "A random 162 steps were searched again on PET-MAD alone, about three times as hard and from another seed. In rev-vdW-DF2 its top was over 0.1 eV lower (about 14% of a typical barrier) in 24, and that much higher in 11. Only 10 of the lower ones were converged saddles that lead to the products, and those were at most 0.5 eV lower.", "As a test of the program alone, VASP made r²SCAN+rVV10 single points on the same structures for 1099 steps of smaller fragments without spin. Its barriers differed from our DFT code's by a mean 0.004 eV (0.6% of their mean size), and by at most 0.03."], "outcome": "The top is a saddle that was converged on DFT's forces, with a negative curvature along its mode. DFT relaxations from its two sides gave the structures before and after it. Those could stop at 0.05 eV/Å, so either may be a shelf and no true minimum.", "top_above_the_reactants_eV": {"rev-vdW-DF2": 0.84, "r²SCAN+rVV10": 0.84, "optB88-vdW": 0.87, "RPBE": 0.85, "range": "0.03 eV, 4% of their mean size (0.03 eV without RPBE)"}, "reaction_energy_eV": {"rev-vdW-DF2": 0.05, "r²SCAN+rVV10": 0.07, "optB88-vdW": 0.05, "RPBE": 0.09, "range": "0.04 eV, of values near zero (0.02 eV without RPBE)", "signs": "agree"}, "rates": {"about": "By transition-state theory, at kT/h over the highest in free energy of the top and the two sides, with no tunnelling, diffusion or count of equivalent paths. Where two fragments meet, a constant is per site, and is to be multiplied by both coverages. The adsorbate's atoms vibrate harmonically on a rigid slab, with imaginary modes and those under 50 cm⁻¹ raised to that, which understates the entropy of what is loosely bound.", "°C": [200, 300, 400], "forward": {"rev-vdW-DF2_zero_point_change_to_the_top_eV": -0.04, "rev-vdW-DF2_prefactor_over_the_top_at_300_°C_per_s": "2.9e+12", "log10_rate_constant_per_s": {"rev-vdW-DF2": [3.9, 5.4, 6.5], "r²SCAN+rVV10": [3.9, 5.4, 6.5], "optB88-vdW": [3.5, 5.1, 6.2], "RPBE": [3.8, 5.3, 6.4], "range": [0.4, 0.3, 0.3], "range_without_RPBE": [0.4, 0.3, 0.3]}}, "backward": {"rev-vdW-DF2_zero_point_change_to_the_top_eV": -0.01, "rev-vdW-DF2_prefactor_over_the_top_at_300_°C_per_s": "3.3e+12", "log10_rate_constant_per_s": {"rev-vdW-DF2": [4.2, 5.6, 6.7], "r²SCAN+rVV10": [4.3, 5.8, 6.8], "optB88-vdW": [3.8, 5.3, 6.4], "RPBE": [4.5, 5.9, 6.9], "range": [0.7, 0.6, 0.5], "range_without_RPBE": [0.5, 0.5, 0.4]}}}, "in_rev-vdW-DF2": {"apart": {"Al(CH3CH(CH2)CH3)*": "Al to 4 Al and 1 Zr", "Al*": "Al to 5 Al", "CH3CH(CH2)CH3*": "C to 1 Al"}, "along_the_path": {"before": {"eV_against_the_top_on_the_structures_mesh": -0.89, "parting_Al1–C2_Å": 2.0, "bonded": "Al to 5 Al"}, "top": {"eV_against_the_top_on_the_structures_mesh": 0.0, "parting_Al1–C2_Å": 2.17, "bonded": "Al to 5 Al; C to 1 Al"}, "after": {"eV_against_the_top_on_the_structures_mesh": -0.49, "parting_Al1–C2_Å": 3.56, "bonded": "Al to 5 Al; C to 1 Al"}}, "at_the_top": {"bonds_to_the_slab_Å": {"Al1–Al(s)": [2.6, 2.62, 2.79, 2.81, 3.08], "C2–Al(s)": [2.35]}, "own_bonds_Å": {"Al1–C2": 2.17, "C2–C5": 1.54, "C5–C7": 1.53, "C5–C11": 1.53}, "bader_charge_e": -0.37, "bader_charges_e": {"Al1": 0.47, "C2": -0.83, "C5": 0.07, "C7": 0.03, "C11": 0.01}, "work_function_eV": {"clean": 4.21, "with_it": 3.97}, "largest_move_of_a_slab_atom_Å": 0.39, "wavenumbers_cm-1": "75i 39 45 53 109 123 179 225 242 262 290 353 384 467 508 794 893 924 939 966 1032 1134 1148 1172 1291 1305 1343 1349 1368 1427 1435 1447 1450 2812 2847 2887 2912 2930 2969 2993 3001 3002", "structure_Å": "Al1 0.00 0.00 1.09; C2 -0.02 1.78 2.35; H3 1.04 1.56 2.63; H4 0.01 2.88 2.21; C5 -1.00 1.48 3.50; H6 -1.25 0.40 3.50; C7 -0.34 1.79 4.85; H8 0.57 1.20 5.00; H9 -0.07 2.86 4.91; H10 -1.03 1.57 5.69; C11 -2.30 2.26 3.33; H12 -2.79 2.03 2.37; H13 -2.10 3.35 3.34; H14 -3.01 2.03 4.14; Al(s) -0.14 -0.24 -1.51; Al(s) -2.57 0.21 0.02; Al(s) -0.62 2.34 0.15; Al(s) 0.43 -2.74 -0.24; Al(s) 2.40 -0.74 -0.17"}}, "run_times": ["a search for a fragment's poses with the learned potential PET-MAD (98 atoms): 926 s on 16 vCPUs (Intel Xeon).", "a search for a step's saddles with the learned potential PET-MAD (98 atoms): 1,517 s on 16 vCPUs (AMD EPYC).", "rev-vdW-DF2 search for a saddle and its ends in our DFT code, with the learned potential PET-MAD choosing the steps, 2 runs (98 atoms): 697 to 754 s each on 16 vCPUs (AMD EPYC, Intel Xeon).", "rev-vdW-DF2 relaxation of a slab in our DFT code (84 atoms): 34 s on 16 vCPUs (Intel Xeon).", "rev-vdW-DF2 single point on a slab in our DFT code, with a search for lower electronic states, 3 runs (84 to 98 atoms): 20 to 903 s each on 16 vCPUs (AMD EPYC, Intel Xeon).", "r²SCAN+rVV10 single point on a slab in our DFT code, with a search for lower electronic states, 2 runs (84 to 98 atoms): 112 to 178 s each on 16 vCPUs (AMD EPYC, Intel Xeon).", "optB88-vdW single point on a slab in our DFT code, with a search for lower electronic states, 2 runs (84 to 98 atoms): 45 to 71 s each on 16 vCPUs (AMD EPYC).", "RPBE single point on a slab in our DFT code, with a search for lower electronic states, 2 runs (84 to 98 atoms): 30 to 67 s each on 16 vCPUs (AMD EPYC, Intel Xeon).", "searches for saddles and their ends with a learned potential, and not DFT (98 atoms): 21 s on one shared H100.", "rev-vdW-DF2 force constants of an adsorbate by finite differences in our DFT code, 3 runs (98 atoms): 306 to 1,329 s each on 16 vCPUs (AMD EPYC, Intel Xeon)."]}